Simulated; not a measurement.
{"step": "Mo(CH2CHCH2)(CO)2* → Mo(CO)2* + CH2CHCH2*", "face": "Mo(110)", "about": "Part of a network of reactions for the thermal atomic layer deposition of Mo on itself. The slab was cut from the crystal at rev-vdW-DF2's lattice (a = 3.149 Å), and is 6.7 Å thick, with its lowest 50% of atoms held. In rev-vdW-DF2's tests of this slab with Cl, CO and an adatom, a finer k-mesh than the energies' moved an energy of adsorption by up to 0.03 eV (1.5%), a wider cell (where the site was the same) by 0.02 eV (0.8%), and more held layers by 0.02 eV (0.9%), where the percentages are of those energies' mean size. ", "method": "Plane-wave PAW DFT in our DFT code. rev-vdW-DF2 made the structures and vibrations, from starts that learned potentials proposed, and r²SCAN+rVV10, optB88-vdW and RPBE are single points on those structures. optB88-vdW is close kin to rev-vdW-DF2, so their agreement shows little, and RPBE has no dispersion, so it binds large fragments too weakly. A star marks what is adsorbed. Each fragment is alone in its cell on a clean face, where a film that grows is crowded and rough. Energies are electronic, with no zero-point energy unless they say so. The slab is Mo64, with its lowest 32 atoms held, in a cell of 1.12 nm² by 22.5 Å, with a dipole correction. Its k-mesh is 2×2 shifted for structures and 3×3 for energies, which are extrapolated from a Gaussian smearing of 0.2 eV. Each energy had a search for lower electronic states. rev-vdW-DF2's also tested for a magnet, and the other methods have spin only where it found one. Wavenumbers are with the slab held still, so by the reduced mass the stretch of a bond to one of its atoms is too low, by up to about half where that atom is much the lighter. Reactants and products are each at their lowest found, and apart, from runs that aren't among those timed here. Atoms count as bonded within 1.22 times the sum of their covalent radii plus 0.1 Å, and hollows of different stacking aren't told apart.", "search": "The learned potential PET-MAD began 32 scans, and refined the lowest, which it also tried at 24 other places. Another learned potential climbed from 32 copies of the lowest tops. DFT tried 3 of the lowest paths, and a lower one may exist. Moves between sites and conformers are taken to be faster than the step. One calculator jumped between all these structures, which is the likely cause of any warning on its trajectory's energy.", "known_errors": ["Against 15 barriers of small molecules on Ru, Rh, Ir and NiAl, derived from measurements (three are those of functionals that match molecular beams, one of them RPBE), the mean absolute error was 0.41 eV (46% of the mean size) in rev-vdW-DF2, 0.50 (55%) in r²SCAN+rVV10, 0.35 (39%) in optB88-vdW and 0.16 (18%) in RPBE. On average rev-vdW-DF2 put the 7 from the gas 0.56 eV (77%) too low, the 5 splittings on the surface 0.29 eV (31%) too low and the 3 recombinations 0.28 eV (22%) too high. In rev-vdW-DF2, 29 differences between them of over 0.2 eV (0.87 on average) were 58% off, and 86% had the right sign. So rev-vdW-DF2 missed our pass mark (0.2 eV and 25%, with differences under 50% off and 85% right in sign). RPBE met it. Trends between faces are barely tested. No measured case had a halogen, a precursor or a large ligand, or was on Mo or a silicide.", "In all 26 whole reactions that were checked against tabulated enthalpies (of metal halides, carbonyls and RuO₄), all four methods put the way from the gaseous precursor to the film too far uphill, by a mean 1.6 to 1.9 eV a molecule (47% to 57% of the mean size). Their spread doesn't show this error, and how it's shared among the steps is unknown.", "A random 162 steps were searched again on PET-MAD alone, about three times as hard and from another seed. In rev-vdW-DF2 its top was over 0.1 eV lower (about 14% of a typical barrier) in 24, and that much higher in 11. Only 10 of the lower ones were converged saddles that lead to the products, and those were at most 0.5 eV lower.", "As a test of the program alone, VASP made r²SCAN+rVV10 single points on the same structures for 1099 steps of smaller fragments without spin. Its barriers differed from our DFT code's by a mean 0.004 eV (0.6% of their mean size), and by at most 0.03."], "outcome": "The top is a saddle that was converged on DFT's forces, with a negative curvature along its mode. DFT relaxations from its two sides gave the structures before and after it. Those could stop at 0.05 eV/Å, so either may be a shelf and no true minimum.", "top_above_the_reactants_eV": {"rev-vdW-DF2": 0.66, "r²SCAN+rVV10": 0.68, "optB88-vdW": 0.67, "RPBE": 0.82, "range": "0.16 eV, 23% of their mean size (0.02 eV without RPBE)"}, "reaction_energy_eV": {"rev-vdW-DF2": -0.18, "r²SCAN+rVV10": -0.18, "optB88-vdW": -0.14, "RPBE": -0.19, "range": "0.05 eV, 29% of their mean size (0.04 eV without RPBE)", "signs": "agree"}, "rates": {"about": "By transition-state theory, at kT/h over the highest in free energy of the top and the two sides, with no tunnelling, diffusion or count of equivalent paths. Where two fragments meet, a constant is per site, and is to be multiplied by both coverages. The adsorbate's atoms vibrate harmonically on a rigid slab, with imaginary modes and those under 50 cm⁻¹ raised to that, which understates the entropy of what is loosely bound.", "°C": [200, 300, 400], "forward": {"rev-vdW-DF2_zero_point_change_to_the_top_eV": -0.03, "rev-vdW-DF2_prefactor_over_the_top_at_300_°C_per_s": "6.1e+12", "log10_rate_constant_per_s": {"rev-vdW-DF2": [6.1, 7.3, 8.1], "r²SCAN+rVV10": [5.8, 7.0, 7.9], "optB88-vdW": [5.9, 7.1, 8.0], "RPBE": [4.3, 5.8, 6.9], "range": [1.8, 1.5, 1.2], "range_without_RPBE": [0.3, 0.3, 0.2]}}, "backward": {"rev-vdW-DF2_zero_point_change_to_the_top_eV": -0.02, "rev-vdW-DF2_prefactor_over_the_top_at_300_°C_per_s": "6.6e+12", "log10_rate_constant_per_s": {"rev-vdW-DF2": [4.0, 5.6, 6.7], "r²SCAN+rVV10": [3.7, 5.3, 6.5], "optB88-vdW": [4.3, 5.8, 6.9], "RPBE": [2.2, 4.0, 5.4], "range": [2.1, 1.8, 1.5], "range_without_RPBE": [0.6, 0.5, 0.4]}}}, "in_rev-vdW-DF2": {"apart": {"Mo(CH2CHCH2)(CO)2*": "Mo to 4 Mo; C to 3 Mo (×3); H to 1 Mo (×2); C to 1 Mo; O to 1 Mo; O to 2 Mo", "Mo(CO)2*": "Mo to 4 Mo; C to 3 Mo (×2); O to 1 Mo (×2)", "CH2CHCH2*": "C to 2 Mo; H to 1 Mo (×2); C to 1 Mo; C to 3 Mo"}, "along_the_path": {"before": {"eV_against_the_top_on_the_structures_mesh": -0.59, "parting_Mo1–C5_Å": 2.6, "bonded": "Mo to 4 Mo; C to 2 Mo (×2); C to 1 Mo; C to 3 Mo (×2); O to 2 Mo (×2)"}, "top": {"eV_against_the_top_on_the_structures_mesh": 0.0, "parting_Mo1–C5_Å": 3.71, "bonded": "Mo to 4 Mo; C to 3 Mo (×3); H to 1 Mo (×2); C to 1 Mo; C to 2 Mo; O to 1 Mo; O to 2 Mo"}, "after": {"eV_against_the_top_on_the_structures_mesh": -0.07, "parting_Mo1–C5_Å": 3.87, "bonded": "Mo to 4 Mo; C to 3 Mo (×3); H to 1 Mo (×2); C to 1 Mo; C to 2 Mo; O to 1 Mo; O to 2 Mo"}}, "at_the_top": {"bonds_to_the_slab_Å": {"Mo1–Mo(s)": [2.48, 2.52, 2.91, 3.46], "C2–Mo(s)": [2.31, 2.4, 2.49], "H3–Mo(s)": [2.05], "C5–Mo(s)": [2.19], "C7–Mo(s)": [2.34, 2.39], "H9–Mo(s)": [2.16], "C10–Mo(s)": [2.25, 2.28, 2.41], "O11–Mo(s)": [2.13], "C12–Mo(s)": [2.19, 2.24, 2.3], "O13–Mo(s)": [2.12, 2.36]}, "own_bonds_Å": {"C2–H3": 1.15, "C2–C5": 1.47, "C5–C7": 1.45, "Mo1–C10": 2.03, "C10–O11": 1.3, "Mo1–C12": 2.07, "C12–O13": 1.37}, "bader_charge_e": -2.77, "bader_charges_e": {"Mo1": 0.63, "C2": -0.42, "C5": -0.17, "C7": -0.34, "C10": -0.1, "O11": -1.08, "C12": -0.29, "O13": -1.06}, "work_function_eV": {"clean": 4.84, "with_it": 4.24}, "d_band_centre_of_the_bonded_atoms_when_clean_eV": -0.21, "largest_move_of_a_slab_atom_Å": 0.25, "wavenumbers_cm-1": "93i 102 125 150 186 187 195 254 276 283 340 343 361 370 379 409 425 430 510 533 666 699 715 926 973 983 1002 1096 1113 1138 1222 1268 1304 1326 2395 2528 2758 3018 3053", "structure_Å": "Mo1 0.00 0.00 1.96; C2 4.51 -0.78 1.79; H3 5.49 -1.35 2.00; H4 4.63 0.24 2.24; C5 3.37 -1.51 2.37; H6 2.78 -1.04 3.16; C7 3.22 -2.92 2.06; H8 2.42 -3.42 2.61; H9 4.19 -3.50 2.11; C10 -2.00 0.09 1.62; O11 -3.23 0.26 2.03; C12 0.44 1.96 1.48; O13 -0.07 3.20 1.79; Mo(s) 1.93 1.14 0.10; Mo(s) -2.50 -1.51 0.11; Mo(s) -0.88 1.09 -0.09; Mo(s) 0.23 -1.55 -0.01; Mo(s) 2.82 -1.50 0.24; Mo(s) 4.58 1.02 0.07; Mo(s) 5.70 -1.54 -0.03; Mo(s) 3.86 -4.00 0.03; Mo(s) -3.57 1.14 0.12; Mo(s) 1.10 3.66 0.08; Mo(s) -1.65 3.70 0.10"}}, "run_times": ["a search for a fragment's poses with the learned potential PET-MAD (77 atoms): 668 s on 16 vCPUs (AMD EPYC).", "a search for a step's saddles with the learned potential PET-MAD (77 atoms): 1,653 s on 16 vCPUs (AMD EPYC).", "rev-vdW-DF2 search for a saddle and its ends in our DFT code, with the learned potential PET-MAD choosing the steps, 2 runs (77 atoms): 539 to 977 s each on 16 vCPUs (AMD EPYC).", "rev-vdW-DF2 relaxation of a slab in our DFT code (64 atoms): 29 s on 16 vCPUs (AMD EPYC).", "rev-vdW-DF2 single point on a slab in our DFT code, with a search for lower electronic states, 3 runs (64 to 77 atoms): 19 to 331 s each on 16 vCPUs (AMD EPYC).", "r²SCAN+rVV10 single point on a slab in our DFT code, with a search for lower electronic states, 2 runs (64 to 77 atoms): 123 to 218 s each on 16 vCPUs (AMD EPYC).", "optB88-vdW single point on a slab in our DFT code, with a search for lower electronic states, 2 runs (64 to 77 atoms): 36 to 37 s each on 16 vCPUs (AMD EPYC).", "RPBE single point on a slab in our DFT code, with a search for lower electronic states, 2 runs (64 to 77 atoms): 32 to 42 s each on 16 vCPUs (AMD EPYC).", "searches for saddles and their ends with a learned potential, and not DFT (77 atoms): 20 s on one shared H100.", "rev-vdW-DF2 force constants of an adsorbate by finite differences in our DFT code, 3 runs (77 atoms): 352 to 632 s each on 16 vCPUs (AMD EPYC)."]}